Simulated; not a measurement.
{"material": "amorphous Hf₄₂Nb₃₅La₁₈Si₅ oxide", "nominal_atomic_percent": {"Hf": 13.61, "La": 5.83, "Nb": 11.35, "O": 67.59, "Si": 1.62}, "how_its_cells_were_made": "The learned potential PET-MAD-S 1.6 cooled 6 melts of about 101 atoms (starting temperature 4300 to 4500 K) at 94 to 99 K/ps, with its pressure corrected to DFT's, to 45% of their starting temperature, and then to 300 K in a few ps. VASP, in r²SCAN+rVV10 without spin, then relaxed each glass's atoms and volume at 0 K. Springs kept the hot anions from pairing. So fast a quench leaves more disorder than a real glass has, and the composition may really crystallise or unmix.", "cell": "Number 1 of 6. One cell's values scatter about the glass's.", "atoms_in_the_cell": {"Hf": 14, "La": 6, "Nb": 12, "O": 69, "Si": 1}, "structure": {"method": "A learned potential's quench, last relaxed in r²SCAN+rVV10 by our DFT code.", "cubic_cell_side_angstrom": 11.159, "positions_angstrom": {"Hf": [[5.44, 3.89, 1.03], [6.53, 5.3, 9.37], [8.74, 6.22, 0.65], [8.5, 2.78, 0.72], [2.53, 4.61, 2.81], [6.08, 9.36, 3.33], [6.87, 6.14, 3.8], [5.75, 2.55, 3.78], [2.2, 1.32, 4.28], [5.11, 7.22, 1.07], [10.05, 7.22, 8.46], [3.35, 4.14, 8.94], [3.03, 1.71, 0.71], [7.33, 8.5, 9.7]], "La": [[10.5, 7.65, 4.85], [9.09, 0.58, 4.43], [0.51, 10.16, 9.86], [8.38, 0.3, 8.35], [1.02, 7.12, 0.81], [6.22, 0.29, 0.41]], "Nb": [[3.25, 7.65, 4.18], [4.96, 0.0, 5.6], [0.78, 4.01, 10.91], [11.15, 1.24, 1.49], [7.27, 8.36, 6.25], [0.54, 5.03, 7.13], [3.14, 9.8, 1.51], [1.38, 9.93, 6.35], [4.33, 5.72, 6.23], [5.85, 2.77, 6.95], [10.08, 4.49, 3.64], [9.29, 9.33, 1.79]], "O": [[10.0, 9.61, 3.49], [2.03, 3.21, 4.17], [7.84, 10.14, 6.26], [0.48, 3.05, 7.23], [2.96, 0.54, 2.5], [6.19, 4.39, 3.16], [1.33, 2.76, 1.53], [6.53, 7.96, 7.91], [9.05, 4.5, 1.93], [3.32, 8.04, 0.61], [9.54, 1.43, 6.53], [0.47, 5.01, 2.77], [1.64, 8.58, 4.95], [7.32, 4.44, 11.13], [3.71, 9.36, 3.35], [8.91, 7.51, 6.63], [4.32, 5.49, 1.6], [8.34, 6.47, 9.65], [6.97, 2.16, 5.3], [1.24, 0.65, 0.18], [6.15, 6.5, 5.69], [11.1, 5.18, 5.35], [7.7, 10.23, 2.31], [3.66, 7.46, 6.07], [0.07, 7.87, 9.94], [5.15, 7.42, 3.3], [10.18, 10.56, 0.72], [3.11, 10.81, 5.59], [8.26, 8.35, 0.36], [4.97, 5.44, 8.03], [9.88, 2.82, 4.19], [7.56, 8.2, 4.19], [0.43, 0.79, 3.25], [10.15, 5.19, 8.14], [6.75, 2.32, 1.89], [4.22, 1.72, 4.9], [3.98, 3.04, 2.29], [10.93, 0.71, 8.47], [6.7, 10.32, 9.66], [1.36, 9.45, 1.37], [2.67, 4.96, 7.06], [4.22, 2.71, 7.89], [9.3, 1.45, 2.01], [10.59, 5.37, 11.13], [0.95, 0.81, 6.01], [9.97, 7.42, 1.9], [5.94, 7.05, 10.41], [2.4, 2.84, 10.24], [7.05, 6.56, 1.79], [10.75, 9.67, 6.27], [5.41, 9.3, 1.41], [2.12, 6.88, 2.96], [2.02, 5.0, 0.73], [5.47, 9.34, 5.4], [6.98, 3.6, 8.15], [4.85, 4.57, 10.3], [3.59, 5.59, 4.39], [7.95, 1.53, 10.47], [9.09, 9.14, 8.88], [5.23, 3.97, 5.62], [5.87, 0.2, 3.84], [0.45, 7.02, 7.17], [8.79, 5.81, 4.25], [3.72, 10.97, 0.14], [1.39, 4.86, 9.24], [5.79, 0.74, 7.14], [4.88, 2.18, 0.07], [1.91, 9.65, 8.03], [10.48, 2.67, 0.05]], "Si": [[11.06, 1.56, 7.09]]}}, "density": {"method": "The volume that VASP's r²SCAN+rVV10 gave after the learned potential's quench.", "known_error": "It was 4% from the measured density (root mean square) in 45 oxide glasses and dense films.", "g_per_cm3": 6.67}, "thermal_conductivity": {"method": "Calculated by the harmonic theory of Allen and Feldman, in r²SCAN+rVV10 without spin, by our plane-wave PAW DFT code. That relaxed the cell's atoms again at its volume, to 0.003 eV/Å, and found its force constants by perturbation theory, at 500 eV and Γ. They were interpolated to 4×4×4 wavevectors, with the long-ranged forces of the Born charges. A mode's diffusivity sums its couplings to the others by the heat flux, and we gave that sum's delta function a Gaussian's standard deviation of 1.1 meV, which is four spacings of the lower half of the modes. The modes have Bose–Einstein statistics, and the structure is frozen at every temperature. Anharmonicity, the long free paths of sound waves, any electrons' heat and a film's interfaces are left out.", "known_error": "It usually reads low, and it failed its check on films. For about 55 bulk oxide glasses at room temperature, it gave a median 0.8 of the measured value, and 0.65 to 1.1 for eight in ten. About a quarter of those were measured as diffusivities, which we multiplied by our own heat capacities. For 19 oxide and nitride films the median was 0.8 too, but that range was 0.5 to 1.6, and it predicted the changes between one laboratory's films no better than assuming none. In–Zn and In–Ga–Zn oxides read 0.45 to 0.75, and no oxide of Hf or Zr could be checked. Other temperatures are nearly unchecked, and the cold values can be much lower still, as Si₃N₄'s was at 100 K.", "at_300_k_w_per_m_k": 0.739, "along_x_y_and_z_at_300_k_w_per_m_k": [0.714, 0.811, 0.691], "by_temperature_w_per_m_k": {"100 K": 0.375, "150 K": 0.512, "200 K": 0.613, "250 K": 0.686, "300 K": 0.739, "400 K": 0.805, "500 K": 0.842, "600 K": 0.864}}, "dielectric_response": {"method": "Perturbation theory in r²SCAN+rVV10 by our DFT code, on a shifted 2×2×2 mesh, with the ions' part from the harmonic modes at Γ. One soft mode can dominate that part in a cell.", "known_error": "These weren't themselves checked against measurements. In 356 oxide cells both constants were a median 2% above those of a method in VASP, whose static constant erred by about 25% against measured oxides. That one was 1.6 to 1.8 times too high for five of nine films with much La or Zr, and only 0.4 to 0.6 of the four highest measured constants, those of Nb₂O₅, SrTa₂O₆, LaLuO₃ and a bismuth borate.", "electronic_dielectric_constant": 4.32, "static_dielectric_constant": 21.8, "mean_born_charges_e": {"Hf": 5.06, "La": 4.4, "Nb": 5.67, "O": -2.45, "Si": 3.82}}, "run_times": ["r²SCAN+rVV10 relaxation, perturbation theory with a field and Allen–Feldman sums in our DFT code (102 atoms): 728 s on 16 vCPUs (AMD EPYC)."]}